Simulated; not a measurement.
{"formula": "CdIn4Sb4S", "space_group": "R3m", "property": "Bader charges", "method": {"name": "r²SCAN+rVV10, with Bader's analysis of the density", "program": "our DFT code", "known_error": "In our tests on over 100 crystals, our DFT code's and VASP's mean charges of an element differed by 0.01 e in the median, and by about 0.3 e at most, in perchlorates, where our DFT code's match a calculation with all the electrons."}, "notes": ["Sites are numbered by element in the order of the structure's list, and are given only where an element's atoms differ by 0.05 e or more.", "A Bader charge is not an oxidation state: in a salt it's usually smaller, and in an alloy it also counts how the atoms share the space.", "Our own script averages the atoms' charges, and gives any maximum of the density on a bond between two like atoms of a non-metal or metalloid to those atoms.", "Electrons between the atoms, as in an electride, count as an atom's unless the density has a maximum there.", "The values leave out spin–orbit coupling."], "caution": "The crystal's structure or ground state is in some doubt; see the notes after the results.", "structure": {"cell": {"a": 4.547, "c": 55.059}, "sites": [["Cd", "3a", 0, 0, 0], ["In", "3a", 0, 0, 0.1965], ["In", "3a", 0, 0, 0.3922], ["In", "3a", 0, 0, 0.5988], ["In", "3a", 0, 0, 0.7942], ["Sb", "3a", 0, 0, 0.1451], ["Sb", "3a", 0, 0, 0.5474], ["Sb", "3a", 0, 0, 0.7428], ["Sb", "3a", 0, 0, 0.9496], ["S", "3a", 0, 0, 0.3467]], "relaxed_in": "r²SCAN+rVV10", "starting_structure": "a calculated one, made by putting other elements into a structure from the Materials Project or the Crystallography Open Database and relaxing it with the learned potential PET-OMat"}, "values": {"mean_charges_e": {"Cd": 0.76, "In": 0.57, "Sb": -0.52, "S": -0.95}, "charges_of_unlike_sites_e": {"In1": 0.52, "In2": 0.71, "In3": 0.53, "In4": 0.53}, "mean_basin_volumes_Å3": {"Cd": 25.1, "In": 26.6, "Sb": 40.9, "S": 33.5}}, "ground_state": {"method": "r²SCAN+rVV10", "program": "our DFT code", "energy_above_hull_meV_per_atom": 36, "magnetic_order": "none"}, "notes_on_the_results": {"notes": ["The remaining notes are on the crystal's structure and ground state.", "The ground state's bands, in r²SCAN+rVV10, touch or overlap only slightly, and that functional can close a real gap."]}, "run_times": {"this_property": ["Our DFT code, r²SCAN+rVV10 single point with Bader charges (10 atoms, 289 k-points): 20 s on 16 vCPUs (AMD EPYC)."]}}